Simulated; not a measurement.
{"title": "HCl replacing H on (*Ge)₃GeH, on Ge(111), with one H on each top Ge atom", "sort": "exchange of an end group", "process": "chemical etching, by neutral molecules or atoms in a vacuum, with no ions, light or solvent", "equation": "(*Ge)₃GeH + HCl(g) → (*Ge)₃GeCl + H₂(g)", "notation": "A star marks an atom that is bound to the rest of the solid, a dot a dangling bond, and (g) one molecule or atom in the gas.", "surface": "Ge(111), with one H on each top Ge atom.", "molecules": ["HCl, hydrogen chloride"], "series": [{"series": "A molecule breaks one of a surface atom's bonds (the proton's relay: none; the surface: Ge(111), with one H on each top Ge atom; the site: 1; the bond: to H; the atom's end groups: H; the atom's bonds to the solid: 3)", "what_changes": "the etchant", "here": "HCl"}, {"series": "A molecule breaks one of a surface atom's bonds (the etchant: HCl; the proton's relay: none; the atom's end groups: H; the atom's bonds to the solid: 3; the kind of bond: an end group's)", "what_changes": "the surface and its site", "here": "Ge(111), with one H on each top Ge atom; site 1; (*Ge)₃GeH; bond to H"}], "method": {"slab": "The slab was cut from the bulk crystal, with 3 bilayers and an H-capped back. The lowest bilayer and its H are held. For this record DFT relaxed all but the 27 held atoms of the slab's 72 (Ge₅₄H₁₈), in a periodic cell of 12.00 by 12.00 Å at 120° (1.25 nm²) that is 25 Å high. The cell's sides and the held atoms' places were set beforehand, with our DFT code, another plane-wave PAW code.", "dft": "Plane-wave PAW DFT in VASP 6.6.1, with a cutoff of 500 eV, a 2×2 mesh of k-points shifted from Γ by 0.5 and 0.5 of a step, Gaussian smearing of 0.01 eV and a dipole correction. Each gas is one molecule in a box, at the same cutoff. The PAW datasets are VASP's Cl_h, Ge_GW, Ge_d and H_GW, whose projectors are applied in real space on slabs. Of an element's two, the one with the d shell as valence is for its atoms in the bonds that the search named, those that leave, those bound to N, O or F before the step, and a gas's. Structures were converged on r²SCAN+rVV10's own forces, to 0.03 eV/Å unless a doubt says otherwise, by our optimiser, in which a learned potential only chooses the next point. Each energy is then a single point from a fresh start, with its total moment held at a whole number. Where a closed shell on a slab had orbitals that polarise easily, or a narrow gap, a start with opposed moments was tried too, and a triplet if that won, if the gap was narrow or, in r²SCAN+rVV10, if one atom had filled and empty levels close together. A molecule with a small gap was tried at other total moments. Other methods began from r²SCAN+rVV10's moments, and on a slab kept an open shell's total. The lowest state is given, and that search can miss a lower one. The values in HSE06-D3(BJ), rev-vdW-DF2 and RPBE are such single points on r²SCAN+rVV10's structures, and not those methods' own minima or saddles. RPBE has no dispersion term, so can put a state that dispersion binds, as it does a large adsorbed molecule, far too high. Short launches in RPBE start each run, seed its spins, and print the charges of r²SCAN+rVV10's orbitals, which they then hold still. Their energies and forces, of which VASP can warn, aren't used. HSE06's exact exchange is on VASP's coarser grid (PRECFOCK = Fast), which by an estimate puts about 1% of such cases off by 0.02 to 0.05 eV, or over 10% of a small value.", "search": "Paths were searched with the potential PET-MAD (PET-MAD-S 1.6, learned from r²SCAN without spin), with D3(BJ) added. From 1 choice of reacting atoms it relaxed 110 poses with the bonds half made, tried to climb from 16 of them to saddles, and drove the bonds from 10 other starts, and found 26 paths, repeats included. 2 of the lowest paths were then tried in DFT. The record gives one that runs downhill from the gas if there is one, and otherwise the lowest, preferring those without side reactions. Each saddle has a negative curvature in DFT, and was followed down on both sides. A lower path, or another reaction altogether, may exist. Any barrier between the gas and the path's start wasn't searched for in DFT. Beside those counts, a second search from 31 new starts, with another learned potential, offered DFT one further path. The path that is given came from it. The lowest product was also sought by a second search, from new starts.", "clusters": "A value “on a cluster” is the slab's in HSE06-D3(BJ), plus the named method's less HSE06-D3(BJ)'s on H11ClGe4, which is cut from each structure around the reacting atoms, with H on its 9 cut bonds. A gas is its own cluster. Those runs are PySCF's, all-electron and scalar-relativistic (X2C), with density fitting and no counterpoise correction. The functionals are in x2c-TZVPPall with added diffuse functions, and the VV10 and rVV10 terms are evaluated on densities that were converged without them. CCSD(T) is on restricted Hartree–Fock orbitals in x2c-TZVPPall, with a frozen core, and without the empty natural orbitals that MP2 and HSE06 hardly fill. MP2 adds those orbitals and the step to x2c-QZVPPall with diffuse functions, without extrapolating. Whatever the cluster leaves out, such as most of a molecule's binding by dispersion, stays the hybrid's. As a test of the cut, the change from r²SCAN+rVV10 to HSE06-D3(BJ) in the barrier differs by 0.03 eV between cluster and slab, or 2% of that value. In six steps of deposition, ωB97M-V's values on a cluster lay a mean 0.07 eV (6%) from its values on the whole slab in our DFT code, mostly binding more, and 0.19 eV (25%) for one adsorption.", "zero_point_terms": "They are harmonic, from the vibrations of 7 atoms at and around the reacting bonds, with all the others held. DFT's are from central differences of 0.03 Å, which soften the turning of an X–H, so that a free H₂'s or HF's reads up to about 200i cm⁻¹. "}, "known_errors": ["Where 17 saddles from the same search were set against experiments, mostly for small molecules on silicon and metals, r²SCAN+rVV10's energy from the gas was off by 0.38 eV on average (70% of their mean size), and too low in 16. Against seven measured activation energies of eliminations from silanes, halodisilanes and germanes in the gas, r²SCAN+rVV10 with zero-point terms was off by 0.18 eV on average (8%), and missed our mark on the changes between like reactions (0.28 eV off, or about 100% of their mean size). On those molecules ωB97M-V (7%) and CCSD(T) (5%) met our marks. The highest step of one atom's removal didn't predict the measured activation energies of eight whole etches of Si and SiO₂, and missed our mark. Three of those, all by halogens or their atoms, had a stage for which no path to a stable product was found, and the other five were off by 0.8 eV on average (about 80%). These checks, and any counts of repeated searches, are from calculations in our DFT code, another code. The quickest 26 of 28 steps that were searched afresh in both codes had the same sort of outcome, though in one a search found only a part of the path. Their r²SCAN+rVV10 barriers and other energies differed by a mean 0.018 eV (under 2%), and by at most 0.05 eV but for two reaction energies (0.13 and 0.28 eV), whose searches probably found different products. The other 2 weren't compared.", "In a random 44 steps with a whole barrier, a harder search from another seed moved that by a mean 0.04 eV (3%), and lowered no highest saddle by over 0.05 eV, but in two it found only a barrier 0.3 or 0.5 eV (5 or 48%) higher. Of eight with a partial or stray path, it lowered one by 1.05 eV (75% of those barriers' mean). Of 11 with no barrier, it gave a saddle in one. ", "Energies are electronic ones, extrapolated to no smearing, with no zero-point, thermal or entropy terms and no spin–orbit coupling. They hold for this slab and coverage, and the slab's size wasn't varied for this case."], "reacting_bonds": {"mechanism_searched": "The reacting Ge atom gains Cl, and the H atom from which it parts gains H.", "site_and_mechanism": "directly", "bonds_to_form": ["Ge46–Cl73", "H64–H74"], "bonds_to_break": ["Cl73–H74", "Ge46–H64"]}, "outcome": "One saddle was found on the path.", "values": [{"quantity": "barrier", "definition": "The energy of the saddle less that of the path's start.", "eV": {"r²SCAN+rVV10": 1.18, "CCSD(T) on a cluster": 1.54, "HSE06-D3(BJ)": 1.28, "rev-vdW-DF2": 1.04, "RPBE": 1.33, "ωB97M-V on a cluster": 1.37}, "agreement": "The slab's 3 methods with dispersion span 0.24 eV, or 20% of r²SCAN+rVV10's value.", "zero_point_term_to_add_eV": {"r²SCAN+rVV10": -0.04}}, {"quantity": "saddle's energy from the gas", "definition": "The energy of the saddle less that of the reactants apart. It's negative where the saddle lies below the gas's level.", "eV": {"r²SCAN+rVV10": 1.04, "CCSD(T) on a cluster": 1.41, "HSE06-D3(BJ)": 1.1, "rev-vdW-DF2": 0.88, "RPBE": 1.36, "ωB97M-V on a cluster": 1.24}, "agreement": "The slab's 3 methods with dispersion agree on the sign, and span 0.22 eV, or 21% of r²SCAN+rVV10's value. RPBE, without dispersion, has the same sign as r²SCAN+rVV10.", "zero_point_term_to_add_eV": {"r²SCAN+rVV10": -0.02}}, {"quantity": "reverse barrier", "definition": "The energy of the saddle less that of the path's end.", "eV": {"r²SCAN+rVV10": 1.81, "CCSD(T) on a cluster": 2.11, "HSE06-D3(BJ)": 1.85, "rev-vdW-DF2": 1.71, "RPBE": 1.92, "ωB97M-V on a cluster": 1.98}, "agreement": "The slab's 3 methods with dispersion span 0.14 eV, or 8% of r²SCAN+rVV10's value.", "zero_point_term_to_add_eV": {"r²SCAN+rVV10": 0.04}}, {"quantity": "largest rise", "definition": "Each method's own largest rise from one state to a later one, between the reactants and the products, among the states that it calculated. In r²SCAN+rVV10 it's from the path's start to the saddle.", "eV": {"r²SCAN+rVV10": 1.18, "CCSD(T) on a cluster": 1.54, "HSE06-D3(BJ)": 1.28, "rev-vdW-DF2": 1.04, "RPBE": 1.36, "ωB97M-V on a cluster": 1.37}, "agreement": "The slab's 3 methods with dispersion span 0.24 eV, or 20% of r²SCAN+rVV10's value.", "zero_point_term_to_add_eV": {"r²SCAN+rVV10": -0.04}}, {"quantity": "adsorption energy", "definition": "The energy of the path's start less that of the reactants apart. It's negative where the gas binds, before it reacts. Only places near the reacting sites were searched.", "eV": {"r²SCAN+rVV10": -0.13, "CCSD(T) on a cluster": -0.13, "HSE06-D3(BJ)": -0.18, "rev-vdW-DF2": -0.15, "RPBE": 0.04, "ωB97M-V on a cluster": -0.13}, "agreement": "The slab's 3 methods with dispersion agree on the sign, and span 0.05 eV, or 38% of r²SCAN+rVV10's value. RPBE, without dispersion, has the opposite sign to r²SCAN+rVV10.", "zero_point_term_to_add_eV": {"r²SCAN+rVV10": 0.02}}, {"quantity": "reaction energy", "definition": "The energy of the products apart less that of the reactants apart. It's negative where the step releases energy. The surface after was relaxed from this path's end, and may not be in its lowest form.", "eV": {"r²SCAN+rVV10": -0.74, "CCSD(T) on a cluster": -0.65, "HSE06-D3(BJ)": -0.7, "rev-vdW-DF2": -0.78, "RPBE": -0.56, "ωB97M-V on a cluster": -0.69}, "agreement": "The slab's 3 methods with dispersion agree on the sign, and span 0.08 eV, or 11% of r²SCAN+rVV10's value. RPBE, without dispersion, has the same sign as r²SCAN+rVV10.", "zero_point_term_to_add_eV": {"r²SCAN+rVV10": -0.08}}, {"quantity": "reaction energy before anything leaves", "definition": "The energy of the path's end less that of the reactants apart.", "eV": {"r²SCAN+rVV10": -0.77, "CCSD(T) on a cluster": -0.7, "HSE06-D3(BJ)": -0.75, "rev-vdW-DF2": -0.82, "RPBE": -0.55, "ωB97M-V on a cluster": -0.74}, "agreement": "The slab's 3 methods with dispersion agree on the sign, and span 0.07 eV, or 9% of r²SCAN+rVV10's value. RPBE, without dispersion, has the same sign as r²SCAN+rVV10.", "zero_point_term_to_add_eV": {"r²SCAN+rVV10": -0.06}}, {"quantity": "desorption energy of what leaves", "definition": "The energy of the products apart less that of the path's end. It includes the surface's relaxation afterwards, and no barrier to it was searched for.", "eV": {"r²SCAN+rVV10": 0.03, "CCSD(T) on a cluster": 0.05, "HSE06-D3(BJ)": 0.05, "rev-vdW-DF2": 0.04, "RPBE": 0.0, "ωB97M-V on a cluster": 0.05}, "agreement": "The slab's 3 methods with dispersion agree on the sign, and span 0.02 eV.", "zero_point_term_to_add_eV": {"r²SCAN+rVV10": -0.02}}], "rate_constants": {"about": "log₁₀ of rates in s⁻¹ over one saddle at one site, by harmonic transition-state theory. Each takes its method's energies, and r²SCAN+rVV10's quantum vibrations of the atoms that the zero-point terms cover, with those under 50 cm⁻¹ raised to that. The spread is that of the methods with dispersion. It isn't the whole error, since tunnelling, other paths, anharmonic motion and the other atoms' entropy are left out. None is given where a barrier is too low for the theory, or from a molecule that the method binds by under 3kT. They haven't been checked against measurements, and aren't rates of growth or etching.", "tables": [{"of": "From the gas over the saddle. It's for a free site and an ideal gas at 1 Torr, and holds while adsorbed molecules mostly desorb again. None is given where they would mostly fill the site.", "rates": [{"celsius": 25, "log10_per_second": {"r²SCAN+rVV10": -13.9, "CCSD(T) on a cluster": -20.0, "HSE06-D3(BJ)": -14.8, "rev-vdW-DF2": -11.2, "RPBE": -19.3, "ωB97M-V on a cluster": -17.2}, "spread_in_decades": 8.8}, {"celsius": 250, "log10_per_second": {"r²SCAN+rVV10": -6.2, "CCSD(T) on a cluster": -9.7, "HSE06-D3(BJ)": -6.8, "rev-vdW-DF2": -4.7, "RPBE": -9.3, "ωB97M-V on a cluster": -8.1}, "spread_in_decades": 5.0}, {"celsius": 600, "log10_per_second": {"r²SCAN+rVV10": -2.0, "CCSD(T) on a cluster": -4.1, "HSE06-D3(BJ)": -2.4, "rev-vdW-DF2": -1.1, "RPBE": -3.9, "ωB97M-V on a cluster": -3.2}, "spread_in_decades": 3.0}]}, {"of": "From the path's start over the saddle. The molecule can desorb instead, so this doesn't rank gases by how readily they react.", "rates": [{"celsius": 25, "log10_per_second": {"r²SCAN+rVV10": -6.9, "CCSD(T) on a cluster": -13.1, "HSE06-D3(BJ)": -8.7, "rev-vdW-DF2": -4.6, "RPBE": null, "ωB97M-V on a cluster": -10.3}, "spread_in_decades": 8.5}, {"celsius": 250, "log10_per_second": {"r²SCAN+rVV10": null, "CCSD(T) on a cluster": null, "HSE06-D3(BJ)": 0.4, "rev-vdW-DF2": null, "RPBE": null, "ωB97M-V on a cluster": null}}]}]}, "notes": ["A separate search over sites and conformers found no product of this equation alone that lies more than 0.05 eV below this path's."], "states": {"about": "All of these are r²SCAN+rVV10's, unless a key names another method. An atom's number is its place in the cell, and a bonded neighbour is any atom within about 1.3 times the sum of the covalent radii, which at a saddle can be a mere contact. Energies count from the surface before the step, with any arriving gas far away. An imaginary wavenumber is from DFT's curvature along a direction that the optimiser's model gave, so its size is roughly a lower limit. Stiff vibrations are the harmonic ones above 1300 cm⁻¹, of the atoms around the reacting bonds alone. A slab's gap and edges are those of the whole thin slab at its k-points, surface states and underside included, so they aren't the material's own. Those points omit Γ, so they can overstate even the slab's gap, and serve only to compare states. Where a molecule has no bound empty level, its LUMO is a state of its box. The dipole is the whole cell's, and is positive where its positive end is on top. Bader's charges are left out where their basins were doubtful, and on a slab with covalent bonds between like atoms, where their signs can mislead. Hirshfeld's are on another scale, and are usually several times smaller. ", "in_order": [{"state": "the surface before the step", "is": "a minimum", "lengths_Å": {"Ge46–H64": 1.54}, "stiff_vibrations_per_cm": [2041], "bonded_neighbours_Å": {"Ge46": "H64 1.54, Ge40 2.44, Ge39 2.44, Ge37 2.44", "H64": "Ge46 1.54"}, "hirshfeld_charges_e": {"Ge46": 0.05, "H64": -0.06}, "gap_eV": {"r²SCAN+rVV10": 1.49, "HSE06-D3(BJ)": 1.82}, "band_edges_from_the_vacuum_eV": {"r²SCAN+rVV10": {"highest_filled": -4.69, "lowest_empty": -3.21}, "HSE06-D3(BJ)": {"highest_filled": -4.88, "lowest_empty": -3.06}}, "dipole_e_Å": 0.0}, {"state": "the arriving gas", "is": "a molecule of HCl", "lengths_Å": {"Cl73–H74": 1.28}, "stiff_vibrations_per_cm": [2979], "bonded_neighbours_Å": {"Cl73": "H74 1.28", "H74": "Cl73 1.28"}, "hirshfeld_charges_e": {"Cl73": -0.11, "H74": 0.11}, "homo_lumo_gap_eV": {"r²SCAN+rVV10": 7.79, "HSE06-D3(BJ)": 8.3}}, {"state": "the path's start", "is": "a minimum", "energy_eV": -0.13, "lengths_Å": {"Ge46–Cl73": 4.25, "H64–H74": 1.75, "Cl73–H74": 1.29, "Ge46–H64": 1.56}, "stiff_vibrations_per_cm": [1962, 2758], "bonded_neighbours_Å": {"Ge46": "H64 1.56, Ge37 2.44, Ge39 2.44, Ge40 2.44", "H64": "Ge46 1.56", "Cl73": "H74 1.29", "H74": "Cl73 1.29"}, "hirshfeld_charges_e": {"Ge46": 0.05, "H64": -0.07, "Cl73": -0.1, "H74": 0.08}, "gap_eV": {"r²SCAN+rVV10": 1.48, "HSE06-D3(BJ)": 1.82}, "dipole_e_Å": -0.2}, {"state": "the saddle", "is": "a saddle", "energy_eV": 1.04, "lengths_Å": {"Ge46–Cl73": 2.86, "H64–H74": 0.85, "Cl73–H74": 1.85, "Ge46–H64": 1.94}, "angles_deg": {"H74–Cl73–Ge46": 46, "H64–Ge46–Cl73": 64, "Cl73–H74–H64": 162, "Ge46–H64–H74": 87}, "imaginary_wavenumber_per_cm": 705, "stiff_vibrations_per_cm": [2796], "bonded_neighbours_Å": {"Ge46": "H64 1.94, Ge40 2.44, Ge39 2.44, Ge37 2.47", "H64": "H74 0.85, Ge46 1.94", "Cl73": "none", "H74": "H64 0.85"}, "hirshfeld_charges_e": {"Ge46": 0.16, "H64": -0.03, "Cl73": -0.27, "H74": 0.01}, "gap_eV": {"r²SCAN+rVV10": 1.28, "HSE06-D3(BJ)": 1.65}, "dipole_e_Å": -0.39}, {"state": "the path's end", "is": "a minimum", "energy_eV": -0.77, "lengths_Å": {"Ge46–Cl73": 2.2, "H64–H74": 0.74, "Cl73–H74": 3.21, "Ge46–H64": 5.44}, "stiff_vibrations_per_cm": [4349], "bonded_neighbours_Å": {"Ge46": "Cl73 2.20, Ge39 2.44, Ge40 2.44, Ge37 2.44", "H64": "H74 0.74", "Cl73": "Ge46 2.20", "H74": "H64 0.74"}, "hirshfeld_charges_e": {"Ge46": 0.1, "H64": -0.01, "Cl73": -0.15, "H74": -0.01}, "gap_eV": {"r²SCAN+rVV10": 1.49, "HSE06-D3(BJ)": 1.82}, "dipole_e_Å": -0.22}, {"state": "the surface after the step", "is": "a minimum", "lengths_Å": {"Ge46–Cl73": 2.2}, "bonded_neighbours_Å": {"Ge46": "Cl73 2.20, Ge40 2.44, Ge39 2.44, Ge37 2.44", "Cl73": "Ge46 2.20"}, "hirshfeld_charges_e": {"Ge46": 0.1, "Cl73": -0.16}, "gap_eV": {"r²SCAN+rVV10": 1.49, "HSE06-D3(BJ)": 1.82}, "band_edges_from_the_vacuum_eV": {"r²SCAN+rVV10": {"highest_filled": -4.99, "lowest_empty": -3.5}, "HSE06-D3(BJ)": {"highest_filled": -5.18, "lowest_empty": -3.36}}, "dipole_e_Å": -0.21}, {"state": "the leaving gas", "is": "a molecule of H₂", "lengths_Å": {"H64–H74": 0.74}, "stiff_vibrations_per_cm": [4374], "bonded_neighbours_Å": {"H64": "H74 0.74", "H74": "H64 0.74"}, "hirshfeld_charges_e": {"H64": 0.0, "H74": 0.0}, "homo_lumo_gap_eV": {"r²SCAN+rVV10": 10.86, "HSE06-D3(BJ)": 11.46}}]}, "structures": {"about": "Positions in Å of the reacting groups and the atoms that hold them, with the vacuum along +z. The minima and saddles are r²SCAN+rVV10's. The slab is periodic in its plane, so two bonded atoms may be printed a cell apart.", "the path's start": "Ge37 1.99 8.09 14.05; Ge39 4.00 4.61 14.06; Ge40 6.01 8.09 14.06; Ge46 4.00 6.93 14.80; H64 3.96 6.96 16.36; Cl73 5.84 5.88 18.48; H74 5.07 6.33 17.55", "the saddle": "Ge37 1.99 8.09 14.01; Ge39 4.00 4.55 14.11; Ge40 6.06 8.11 14.11; Ge46 4.03 6.92 14.74; H64 3.24 7.39 16.45; Cl73 5.48 6.07 17.05; H74 3.90 7.00 16.81", "the path's end": "Ge37 1.98 8.09 14.06; Ge39 4.00 4.59 14.06; Ge40 6.02 8.09 14.06; Ge46 4.00 6.92 14.76; H64 1.17 8.74 19.03; Cl73 4.01 6.92 16.97; H74 1.69 8.39 18.64"}, "run_times": ["search for the step's paths with the learned potential PET-MAD and D3(BJ) (74 atoms): 706 s on 16 vCPUs (AMD EPYC).", "starts for a second search with the learned potential PET-MAD and D3(BJ) (74 atoms): 194 s on 8 vCPUs (AMD EPYC).", "searches for saddles and their ends with a learned potential, and not DFT (74 atoms): 26 s on one shared H100.", "single points on a second search's paths with the learned potential PET-MAD and D3(BJ) (74 atoms): 25 s on 4 vCPUs (Intel Xeon).", "search for the lowest product with the learned potential PET-MAD and D3(BJ) (74 atoms): 65 s on 16 vCPUs (AMD EPYC).", "first guesses at the step's saddles with the learned potential PET-MAD and D3(BJ) (74 atoms): 221 s on 16 vCPUs (AMD EPYC).", "relaxations with a learned potential, and not DFT (72 atoms): 15 s on one shared H100.", "checks of the proposed structures with the learned potential PET-MAD and D3(BJ) (74 atoms): 25 s on 8 vCPUs (AMD EPYC).", "single points of a molecule or a capped cluster in HSE06-D3(BJ), ωB97M-V, r²SCAN+rVV10, in a triple-zeta basis, in PySCF, 7 runs (2 to 16 atoms): 6 to 143 s each on 8 vCPUs (AMD EPYC).", "CCSD(T) of a molecule or a capped cluster in a triple-zeta basis, with MP2 in a quadruple-zeta one, in PySCF, 5 runs (14 to 16 atoms): 381 to 1,013 s each on 16 vCPUs (AMD EPYC).", "CCSD(T) of a molecule or a capped cluster in a triple-zeta basis, with MP2 in a quadruple-zeta one, in PySCF, 2 runs (2 atoms): 6 to 8 s each on 8 vCPUs (AMD EPYC)."]}